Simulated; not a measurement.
{"formula": "Sr2FeRh2", "space_group": "C2/c", "property": "altermagnetism and spin splitting", "method": {"name": "r²SCAN", "program": "dft", "known_error": "Its classing of a given order agreed with a second analysis for all 137 antiferromagnets in our tests, so it is as sure as the calculated order and structure."}, "notes": ["In the calculated order, spins are opposed in half of the Fe–Fe pairs at 3.91 Å. The real crystal's pattern can be another.", "The remaining notes are on the crystal's structure and ground state.", "r²SCAN puts the magnetic metals Cr, Fe and Co too low in energy beside many of their compounds, so one that has been made can seem unstable, most of all where that element is among its competing phases.", "r²SCAN can give a metal moments that are too large, or that the real one lacks, and can choose the wrong order."], "caution": "The crystal's structure or ground state is in some doubt; see the notes after the results.", "structure": {"cell": {"a": 10.143, "b": 6.059, "c": 7.604, "beta": 101.57}, "sites": [["Sr", "8f", 0.1498, 0.1254, 0.1451], ["Fe", "4e", 0, 0.5737, 0.25], ["Rh", "8f", 0.1272, 0.3627, 0.5053]], "relaxed_in": "r²SCAN", "starting_structure": "a calculated one from the Alexandria database"}, "values": {"is_altermagnet": false, "largest_spin_moment_within_a_sphere_μB": 3.3}, "ground_state": {"method": "r²SCAN", "program": "dft", "energy_above_hull_meV_per_atom": 57, "magnetic_order": "antiferromagnetic"}, "notes_on_the_results": {"notes": ["It isn't an altermagnet, since a translation takes one spin's atoms to the other's, which makes the two spins' bands the same at every k-point. None of the orders that were searched is one.", "The remaining notes are on the crystal's structure and ground state.", "In its magnetic order, a distortion strains the crystal by up to 0.5% and shifts atoms by up to 0.03 Å, which is averaged out in the structure that is given."]}}